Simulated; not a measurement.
{"formula": "Ni2IrS4", "space_group": "Imma", "property": "Mössbauer parameters", "of": {"nucleus": "193Ir"}, "method": {"name": "r²SCAN", "program": "dft", "known_error": "These runs use the DFT code's usual PAW data, as the ground state did."}, "notes": ["The hyperfine field rests on the calculated magnetic order, leaves out its orbital and dipolar parts, which can be as large, and isn't given as a value. It has hardly been tested at this nucleus, and may be several times off.", "Spin–orbit coupling is left out, which can move the gradients at and beside Ir. In our tests it moved some heavy elements' by next to nothing, and Bi's in Bi₂Se₃ by over half.", "The gradients are those of the magnetic state, whose order, uneven filling of the orbitals or slight distortion can give a site a gradient or an asymmetry that the structure's symmetry forbids.", "The remaining notes are on the crystal's structure and ground state.", "Without a U, r²SCAN can turn an insulating sulfide or selenide with moments into a metal, as r²SCAN did GaV₄S₈ in our tests, though most such metals had no gap in HSE06 either.", "r²SCAN can give a metal moments that are too large, or that the real one lacks, and can choose the wrong order."], "caution": "The crystal's structure or ground state is in some doubt; see the notes after the results.", "values": {"sites": {"Ir": {"isomer_shift_mm_per_s": -0.37, "quadrupole_splitting_mm_per_s": -1.68, "Vzz_1e21_V_per_m2": -10.9, "asymmetry": 0.09, "Vzz_axis": "at 46° to its shortest bond (to S)", "contact_hyperfine_field_T": null}}}, "structure": {"cell": {"a": 6.707, "b": 6.888, "c": 9.571}, "sites": [["Ni", "4c", 0.25, 0.25, 0.25], ["Ni", "4e", 0, 0.25, 0.6282], ["Ir", "4a", 0, 0, 0], ["S", "8h", 0, 0.0157, 0.2461], ["S", "8i", 0.2378, 0.25, 0.0093]], "relaxed_in": "r²SCAN", "starting_structure": "a calculated one from the Alexandria database"}, "ground_state": {"method": "r²SCAN", "program": "dft", "energy_above_hull_meV_per_atom": 6, "magnetic_order": "ferrimagnetic", "kind_of_order_is_decided_in_this_method": false}, "notes_on_the_results": {"notes": ["The parameters are for atoms at rest. Velocities are for the γ ray of 73 keV. The splitting has the sign of eQVzz, for the ground level's tabulated quadrupole moment Q of +751 mb (Stone, IAEA, INDC(NDS)-0833, 2021).", "At Ir the calculation gives a contact hyperfine field of +7.9 T, counted as positive along the crystal's net spin moment.", "By Löwdin's projections in the DFT code, Ir's d orbitals hold 7.81 electrons, and dxy + dx²−y² − (dxz + dyz)/2 − dz² is −0.09, with z along the axis of Vzz. These counts move charge from anions to cations, so they compare only between sites with like neighbours, and to about 0.03 electron. A positive imbalance makes Vzz more positive, but uneven p orbitals, which aren't counted, often outweigh it.", "The isomer shift is against Ir metal, from the density at the nucleus by a straight line that is fitted to the measured shifts of 7 sites. So few sites make the known error itself unsure, and five of them are complex ions, which we calculated in salts of our own choice.", "The remaining notes are on the crystal's structure and ground state.", "The magnetic order is undecided, since the lowest states are too close to rank with confidence."]}, "run_times": {"this_property": ["r²SCAN single point with electric field gradients (14 atoms, 10×10×10 k-mesh, spin-polarised): 2.0 min on 16 vCPUs (Intel Xeon).", "r²SCAN single point with electric field gradients on a coarser k-mesh as a check (14 atoms, 400 k-points, spin-polarised): 2.9 min on 4 vCPUs (Intel Xeon).", "r²SCAN single point (14 atoms, 8×8×8 k-mesh, spin-polarised): 89 s on 16 vCPUs (AMD EPYC).", "Together these used 67 vCPU-minutes."]}}